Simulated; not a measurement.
{"formula": "BaCuF4", "space_group": "Cmc2_1", "property": "relaxed structure and formation energy", "method": {"name": "r²SCAN", "program": "dft", "known_error": "On oxides and halides in our tests, it missed measured formation enthalpies by 0.07 eV per atom and volumes by 1% on average. Its competing phases and elements may have used any of our builds. Put on one zero, their energies agreed within 0.13 meV per atom in nine of ten, but about one magnetic run in fifty ended in another state."}, "notes": ["The hull is built from a list of measured and predicted phases of these elements, in the same method. Most of those were relaxed by a learned potential and then loosely by DFT, which in a few left the potential's cell as it was.", "In our tests the cohesive energies of 22 transition metals missed by 0.4 eV per atom on average, and a compound carries its elements' errors in proportion.", "A label such as F1 counts that element's sites, in the structure's order.", "The formation energy is relative to bcc Ba, fcc Cu and F₂ molecules.", "Its gap is called direct or indirect in the zone of the magnetic cell, which is twice as large as the crystal's primitive cell and folds its bands.", "r²SCAN can choose the wrong magnetic order, or give one to a crystal that really has none."], "caution": "Some of these results are doubtful; see the notes after them.", "structure": {"cell": {"a": 4.536, "b": 13.861, "c": 5.481}, "sites": [["Ba", "4a", 0, 0.1339, 0], ["Cu", "4a", 0, 0.4057, 0.0227], ["F", "4a", 0, 0.0717, 0.5181], ["F", "4a", 0, 0.3009, 0.2407], ["F", "4a", 0, 0.3238, 0.7494], ["F", "4a", 0, 0.4817, 0.3193]], "relaxed_in": "r²SCAN", "before_relaxation": {"source": "a measured one from the Crystallography Open Database", "space_group": "Cmc2_1", "cell": {"a": 4.476, "b": 13.972, "c": 5.551}, "sites": [["Ba", "4a", 0, 0.137, 0], ["Cu", "4a", 0, 0.4074, 0.0239], ["F", "4a", 0, 0.0679, 0.535], ["F", "4a", 0, 0.302, 0.2427], ["F", "4a", 0, 0.3291, 0.755], ["F", "4a", 0, 0.4812, 0.3365]]}}, "values": {"formation_energy_eV_per_atom": -3.038, "energy_above_hull_meV_per_atom": 0, "cohesive_energy_eV_per_atom": 4.61, "band_gap_eV": 1.2, "gap_is_direct": false, "least_direct_gap_eV": 1.28, "density_g_per_cm3": 5.34, "volume_Å3_per_atom": 14.36, "magnetic_order": "antiferromagnetic", "kind_of_order_is_decided_in_this_method": true, "net_moment_μB_per_formula_unit": 0.0, "dimensions_of_bonding": 3, "is_polar": true, "nearest_neighbours_Å": {"Cu–F": 1.88, "Ba–F": 2.66}, "neighbours": {"Ba": "11 F at 2.66 to 2.97 Å [2 more F at 3.56 Å]", "Cu": "6 F (4 at 1.88 to 1.94 and 2 at 2.29 Å) [CuF₆ octahedron, uneven bonds, angles 83 to 96°]", "F1": "2 Cu at 2.29 Å (164° apart) and 3 Ba (1 at 2.78, 1 at 2.85 and 1 at 2.97 Å)", "F2": "1 Cu at 1.88 Å and 3 Ba (1 at 2.66 and 2 at 2.83 Å)", "F3": "1 Cu at 1.88 Å and 3 Ba (2 at 2.71 and 1 at 2.97 Å)", "F4": "2 Cu at 1.92 and 1.94 Å (158° apart) and 2 Ba at 2.95 Å"}, "shortest_distances_of_other_pairs_Å": {"Ba–Cu": 3.51, "Cu–Cu": 3.79}, "lowest_mixture_of_other_formulas": [{"formula": "Ba6Cu11F34", "space_group": "P-1", "share_of_atoms": 0.531, "formation_energy_eV_per_atom": -2.689, "structure_is_from": "the Materials Project"}, {"formula": "Ba2CuF6", "space_group": "Cmce", "share_of_atoms": 0.469, "formation_energy_eV_per_atom": -3.434, "structure_is_from": "the Materials Project"}], "energy_above_that_mixture_meV_per_atom": 0}, "measured": ["Measured at an unlisted temperature: a = 4.476 Å, b = 13.972 Å and c = 5.551 Å (Angewandte Chemie (German Edition) 83, 440, 1971; COD 1534092). The relaxed volume is 0.7% smaller. In the measured cell, the relaxed fractional coordinates put every atom within 0.08 Å of its measured place.", "The measured magnetic order is antiferromagnetic, in an A-type pattern with weak ferromagnetic canting (quoted by Gradauskaite, Small Science, 2026).", "A real order can be non-collinear, or repeat over a longer distance than any of the few arrangements that are calculated.", "Measured: volume 14.46 Å³/atom (diffraction)."], "notes_on_the_results": {"notes": ["DFT reaches this structure both by itself and after a learned potential has taken the relaxation's first steps. No distortion of lower symmetry was looked for, except any that an order of spins or orbitals brings, so the crystal may be unstable against one.", "Through its 11 F, Ba shares faces with 2 Ba and 2 Cu, edges with 6 Ba and 5 Cu, and corners with 2 Ba. Through its 6 F, Cu shares faces with 2 Ba, edges with 5 Ba, and corners with 4 Cu (Cu–F–Cu 158 to 164°).", "Learned potentials relaxed some other structures of this formula and put them higher, and DFT didn't calculate them, so one may still be lower.", "Without a U, the gap in r²SCAN of a compound with moments on an open d shell can be several times too narrow."]}, "run_times": {"relaxation_and_ground_state": ["r²SCAN single point, 7 runs (12 atoms): from 14 s (144 k-points, light settings) to 38 s (216 k-points, spin-polarised) on 4 vCPUs (AMD EPYC), summing to 2.6 min.", "r²SCAN single point, 11 runs (spin-polarised): from 12 s (12 atoms, 144 k-points, light settings) to 30 s (24 atoms, 96 k-points, light settings) on 16 vCPUs (AMD EPYC), summing to 3.5 min.", "r²SCAN relaxation, 2 runs (spin-polarised): 19 s (12 atoms, 144 k-points, 7 steps) and 24 s (24 atoms, 36 k-points, 6 steps) on 16 vCPUs (AMD EPYC).", "r²SCAN relaxation (12 atoms, 48 k-points, spin-polarised, 5 steps): 23 s on 4 vCPUs (AMD EPYC).", "r²SCAN single point with band energies, 2 runs (24 atoms, 120 k-points, spin-polarised): 47 s (bands at 50 k-points) and 70 s (bands at 85 k-points) on 16 vCPUs (AMD EPYC).", "Together these used 1.8 vCPU-hours."]}}